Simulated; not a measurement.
{"formula": "Ni2Rh3Pt", "space_group": "C2/m", "property": "magnetic ground state among collinear orders", "method": {"name": "r²SCAN", "program": "dft", "known_error": "On metals of V to Ni other than oxides and halides in our tests, it told rightly whether a magnet has a net moment or is an antiferromagnet in 82 of 96, made strong magnets' net moments 14% too large on average, and gave moments to 13 of 22 that have no magnetic order. Its competing phases and elements may have used any of our builds. Put on one zero, their energies agreed within 0.13 meV per atom in nine of ten, but about one magnetic run in fifty ended in another state."}, "notes": ["The moments are spins alone, and a site's is that within a sphere whose radius is about 0.4 of its atom's shortest bond.", "A label such as Ni1 counts that element's sites, in the structure's order.", "The values with spin–orbit coupling rest on a further run, with no atom moved and the spins started along c. All the others leave it out.", "Moments that are too large can reverse the polarisation's sign, as they do in iron.", "In our tests r²SCAN made most magnetic metals' net moments too large, a few by over half. A weak moment can be several times too large, and even a large one may not be real.", "The magnetic orders were compared without spin–orbit coupling, which is strong on Rh, and can change which is lowest."], "caution": "Some of these results are doubtful; see the notes after them.", "values": {"magnetic_order": "ferromagnetic", "kind_of_order_is_decided_in_this_method": true, "net_moment_μB_per_formula_unit": 4.27, "magnetisation_T": 0.63, "site_moments_μB": {"Ni1": 0.96, "Ni2": 1.0, "Rh1": 0.79, "Rh2": 0.6, "Rh3": 0.76, "Pt": 0.36}, "spin_polarisation_at_fermi_level_percent": -22, "with_spin_orbit": {"sizes_of_spin_moments_μB": {"Ni": 0.95, "Rh": {"from": 0.56, "to": 0.74}, "Pt": 0.34}, "net_spin_moment_μB_per_formula_unit": 4.04}, "without_it_on_the_same_k_points": {"sizes_of_spin_moments_μB": {"Ni": 0.97, "Rh": {"from": 0.56, "to": 0.76}, "Pt": 0.35}, "net_spin_moment_μB_per_formula_unit": 4.13}, "list_of_orders": [{"order": "parallel spins", "energy_meV_per_magnetic_atom": 0}, {"order": "spins opposed in none of the Ni2–Pt pairs at 2.55 Å, none of the Ni2–Ni2 pairs at 2.62 Å, none of the Pt–Pt pairs at 2.65 Å, all of the Rh2–Rh2 pairs at 2.65 Å and none of the Ni1–Ni1 pairs at 2.68 Å (0.4 μB on Rh)", "energy_meV_per_magnetic_atom": 12.2}, {"order": "spins opposed in none of the Ni2–Ni2 pairs at 2.62 Å and all of the Ni1–Ni1 pairs at 2.68 Å (0.5 μB on only 2/3 of the Rh and 0.1 μB on Pt)", "energy_meV_per_magnetic_atom": 25}, {"order": "spins opposed in all of the Ni2–Pt pairs at 2.55 Å, all of the Ni2–Ni2 pairs at 2.62 Å, none of the Pt–Pt pairs at 2.65 Å and none of the Ni1–Ni1 pairs at 2.68 Å (0.7 μB on Ni, 0.2 μB on only 1/3 of the Rh and 0.2 μB on Pt)", "energy_meV_per_magnetic_atom": 39}]}, "structure": {"cell": {"a": 11.298, "b": 3.736, "c": 8.372, "beta": 116.47}, "sites": [["Ni", "4i", 0.0439, 0, 0.3755], ["Ni", "4i", 0.2913, 0, 0.6227], ["Rh", "4i", 0.1242, 0, 0.131], ["Rh", "4i", 0.2088, 0, 0.8748], ["Rh", "4i", 0.4618, 0, 0.1306], ["Pt", "4i", 0.3735, 0, 0.3838]], "relaxed_in": "r²SCAN", "starting_structure": "a calculated one from the Alexandria database"}, "ground_state": {"method": "r²SCAN", "program": "dft", "energy_above_hull_meV_per_atom": 45}, "notes_on_the_results": {"notes": ["By their coarse meshes of k-points, the list's energies can be several meV off.", "The polarisation is averaged over about 0.1 eV, and is negative since it favours the minority spin.", "This is the lowest state found from 45 collinear starts. The list's distances and energies, per Ni or Rh atom, are from rougher runs with fewer k-points, on the structure relaxed from parallel spins. With the two compared states relaxed and with the full k-points, the best other state lies 8.1 meV per Ni or Rh atom higher. The list leaves out further states, from +28 up."]}}